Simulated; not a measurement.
{"formula": "CeCo4B4", "space_group": "P4_2/nmc", "property": "orbital make-up of the electronic states", "method": {"name": "r²SCAN, with Löwdin's projections of the states", "program": "our DFT code", "known_error": "In our tests on 61 crystals, our DFT code and VASP agreed within 0.05 eV on a centre and 1 point on a share nine times in ten, but another choice of orbitals often changes a share by 10 to 60% of itself, and typically moves a centre by 0.1 eV, or by 0.3 for an early metal's d and 0.7 for a metal's p."}, "notes": ["Our DFT code projects the states on free atoms' orbitals, made orthogonal by Löwdin's method, and our own script averages over energy, so counts and shares are approximate.", "A shell's centre is the mean energy of the middle 80% of its filled states, over all its element's atoms, and its marks are the means around their 10% and 90% points. Its count includes its share of the bonds, so a formally empty shell has one too.", "Energies are from the Fermi level, and states are counted down to −12 eV, or −17 for Ce 5d and B 2p. A shell may have gaps between its marks, so its centre is a mean and needn't be a level. Weight in a distant band can pull a mark far out, and the centre too.", "Densities of states are of both spins, and are converged to about 5%, except beside narrow peaks and in dips. Those at the Fermi level are averaged over about 0.1 eV, so beside a steep edge they take in its tail.", "The rest of the states lies in shells that aren't named, such as most elements' outer s, or in no orbital, as between the atoms. Most metals' empty p shells aren't projected on, so their neighbours' counts and shares take in part of that weight.", "The d shell of Ce is wide enough to take in part of the neighbours' states, so its weight in the filled states and at the Fermi level can be too high.", "These states are calculated without spin–orbit coupling, which would split Ce 4f.", "The remaining notes are on the crystal's structure and ground state.", "r²SCAN leaves the 4f electron of trivalent Ce at the Fermi level, which can make an insulator a metal. A partly filled 4f shell has several states in r²SCAN, and a calculation can end in one that is up to 0.1 eV per atom above the lowest. r²SCAN puts the magnetic metals Cr, Fe and Co too low in energy beside many of their compounds, so one that has been made can seem unstable, most of all where that element is among its competing phases.", "r²SCAN can give a metal moments that are too large, or that the real one lacks, and can choose the wrong order."], "caution": "The crystal's structure or ground state is in some doubt; see the notes after the results.", "structure": {"origin_choice": 2, "cell": {"a": 5.043, "c": 6.986}, "sites": [["Ce", "2a", 0.75, 0.25, 0.75], ["Co", "8g", 0.25, 0.5042, 0.6158], ["B", "8g", 0.25, 0.0768, 0.9097]], "relaxed_in": "r²SCAN", "starting_structure": "a measured one from the Crystallography Open Database"}, "values": {"filled_shells": {"Ce 5d": {"electrons_per_atom": 2.6, "centre_eV": -3.91, "lower_mark_eV": -9.2, "upper_mark_eV": -0.9}, "Ce 4f": {"electrons_per_atom": 1.0, "centre_eV": -1.41, "lower_mark_eV": -4.0, "upper_mark_eV": -0.2}, "Co 3d": {"electrons_per_atom": 7.8, "centre_eV": -2.54, "lower_mark_eV": -5.0, "upper_mark_eV": -1.0}, "B 2p": {"electrons_per_atom": 2.5, "centre_eV": -4.38, "lower_mark_eV": -7.9, "upper_mark_eV": -1.5}}, "states_at_the_fermi_level_per_eV_per_atom": 0.26, "mean_states_per_eV_per_atom_in_ranges_from_the_fermi_level": {"−1.5 to 0 eV": 0.77, "−0.3 to 0 eV": 0.35, "0 to 0.3 eV": 0.38, "0 to 1.5 eV": 1.43}, "shares_at_the_fermi_level_percent": {"Co 3d": 46, "B 2p": 22, "Ce 4f": 18, "Ce 5d": 7, "the rest": 8}, "states_at_the_fermi_level_per_eV_per_atom_of_its_element": {"Ce 5d": 0.17, "Ce 4f": 0.42, "Co 3d": 0.27, "B 2p": 0.13}}, "ground_state": {"method": "r²SCAN", "program": "our DFT code", "energy_above_hull_meV_per_atom": 5, "magnetic_order": "antiferromagnetic"}, "notes_on_the_results": {"notes": ["Within 1.5 eV of the Fermi level the density of states, per eV and atom and averaged over about 0.1 eV, is highest (4.18) at +0.80 eV. It stays above half of that from +0.63 to +0.97 eV. Within 1.5 eV of the Fermi level it is lowest (0.26) at −0.05 eV.", "The remaining notes are on the crystal's structure and ground state.", "In its magnetic order, a distortion shifts atoms by up to 0.03 Å, which is averaged out in the structure that is given."]}, "run_times": {"this_property": ["Our DFT code, r²SCAN single point with density of states (36 atoms, 6×6×6 k-mesh, 11×11×11 k-mesh for the density of states, spin-polarised): 4.6 min on 16 vCPUs (AMD EPYC)."]}}